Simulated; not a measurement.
{"formula": "RbRaBi", "space_group": "P6_3/mmc", "property": "electric field gradients and quadrupole couplings", "method": {"name": "r²SCAN+rVV10", "program": "dft", "known_error": "In our tests on 74 crystals, 83 quadrupole couplings of various elements lay typically 10% from the measured ones, and within 25% four times in five, though small ones can be far off."}, "notes": ["The gradients are for atoms at rest. Vzz is the tensor's principal value of largest size. A coupling is the size of eQVzz/h, for the isotope's tabulated quadrupole moment Q (Stone, IAEA, INDC(NDS)-0833, 2021, and for Bi arXiv:2503.19488). The gradients are calculated with harder PAW data than usual, which can change the gradients at elements other than Bi by about a tenth.", "Spin–orbit coupling is left out, which can move the gradients at and beside Bi. In our tests it moved some heavy elements' by next to nothing, and Bi's in Bi₂Se₃ by over half.", "The remaining notes are on the crystal's structure and ground state.", "Nearly all the compounds of Ra from which the hull is built are copies of like elements' compounds, so a missing competing phase is likelier than usual.", "Without spin–orbit coupling, the gap in r²SCAN+rVV10 of a compound of Pb, Bi or Po can be far wider than the real one, as it is in PbTe and Bi₂Te₃.", "With spin–orbit coupling a gap in r²SCAN+rVV10 is usually too narrow, so it needn't be nearer the real one than the gap without."], "structure": {"cell": {"a": 6.286, "c": 7.725}, "sites": [["Rb", "2a", 0, 0, 0], ["Ra", "2c", "1/3", "2/3", 0.25], ["Bi", "2d", "1/3", "2/3", 0.75]], "relaxed_in": "r²SCAN+rVV10", "starting_structure": "a guess, made by putting other elements into another crystal's structure, with its cell estimated from like compounds, by learned potentials and a fit to DFT's volumes"}, "values": {"sites": {"Rb": {"Vzz_1e21_V_per_m2": 3.96, "asymmetry": 0.0, "isotope": "87Rb", "quadrupole_coupling_size_MHz": 12.8, "highest_NQR_line_MHz": 6.39}, "Ra": {"Vzz_1e21_V_per_m2": -9.9, "asymmetry": 0.0}, "Bi": {"Vzz_1e21_V_per_m2": -3.34, "asymmetry": 0.0, "Vzz_axis": "along c (towards a neighbouring Ra)", "isotope": "209Bi", "quadrupole_coupling_size_MHz": 34.1, "highest_NQR_line_MHz": 5.68}}}, "ground_state": {"method": "r²SCAN+rVV10", "program": "dft", "energy_above_hull_meV_per_atom": 0, "magnetic_order": "none"}, "notes_on_the_results": {"notes": ["By Löwdin's projections, Bi's p orbital along the axis of Vzz holds 1.37 electrons, and the two across it 1.36 each on average. These counts move charge from anions to cations, so they compare only between sites with like neighbours, and to about 0.03 electron. In our tests an imbalance of under 0.2 electron followed the gradient poorly.", "The remaining notes are on the crystal's structure and ground state.", "The crystal's relaxation began in space group Pnma with 12 atoms in the primitive cell, and ended within 0.03 Å of the higher symmetry of space group P6_3/mmc."]}, "run_times": {"this_property": ["r²SCAN+rVV10 single point with electric field gradients (6 atoms, 180 k-points, 800 eV cutoff): 76 s on 4 vCPUs (Intel Xeon).", "r²SCAN+rVV10 single point (6 atoms, 180 k-points): 43 s on 4 vCPUs (Intel Xeon).", "Together these used 7.9 vCPU-minutes."]}}